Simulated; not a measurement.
{"formula": "CsAgSnF6", "space_group": "P312", "property": "elastic stiffness", "method": {"name": "r²SCAN, from the stresses under strains of about 1% with the atoms relaxed, at 0 K", "program": "dft", "known_error": "In our tests of r²SCAN on semiconductors and insulators without moments, the bulk modulus was typically 6% from the measured one (167 crystals), and the shear modulus 4%, mostly too high (57)."}, "notes": ["The constants are the independent ones, in Voigt's notation, with x along a and y in the plane of a and b.", "The first three moduli are a polycrystal's, as Hill's means of Reuss's and Voigt's bounds, and they give the sound speeds and the Debye temperature. The hydrostatic bulk modulus is a single crystal's, in the limit of zero pressure. The minimum conductivity is Cahill's estimate of what vibrations alone would carry in the same solid fully disordered, at high temperature, and isn't the crystal's.", "An elastically stable crystal can still have unstable vibrations.", "The values leave out spin–orbit coupling.", "The remaining notes are on the crystal's structure and ground state.", "r²SCAN puts Cu's and Ag's filled d levels too high, so such a compound's gap is typically 1 to 2 eV too narrow, and can close.", "With spin–orbit coupling a gap in r²SCAN is usually too narrow, so it needn't be nearer the real one than the gap without."], "caution": "Some of these results are doubtful; see the notes after them.", "values": {"bulk_modulus_GPa": 22.3, "shear_modulus_GPa": 5.1, "young_modulus_GPa": 14.2, "poisson_ratio": 0.39, "elastically_stable": true, "elastic_constants_GPa": {"C11": 37.4, "C12": 31.3, "C13": 15.7, "C33": 21.3, "C44": 10.1, "C15": -3.4}, "density_g_per_cm3": 4.04, "hydrostatic_bulk_modulus_GPa": 20.0, "bulk_modulus_bounds_GPa": [20.0, 24.6], "shear_modulus_bounds_GPa": [3.3, 6.9], "universal_anisotropy_index": 5.6, "bulk_over_shear_modulus": 4.37, "young_moduli_along_x_y_z_GPa": [7.0, 7.0, 14.1], "linear_compressibilities_along_x_y_z_per_TPa": [5.77, 5.77, 38.4], "longitudinal_sound_speed_km_per_s": 2.69, "transverse_sound_speed_km_per_s": 1.13, "mean_sound_speed_km_per_s": 1.27, "debye_temperature_K": 136, "minimum_lattice_thermal_conductivity_W_per_m_K": 0.35}, "structure": {"cell": {"a": 6.066, "c": 6.115}, "sites": [["Cs", "1a", 0, 0, 0], ["Ag", "1d", "1/3", "2/3", 0.5], ["Sn", "1f", "2/3", "1/3", 0.5], ["F", "6l", 0.4059, 0.0588, 0.6846]], "relaxed_in": "r²SCAN", "starting_structure": "a calculated one from the Alexandria database"}, "ground_state": {"method": "r²SCAN", "program": "dft", "energy_above_hull_meV_per_atom": 22, "magnetic_order": "none"}, "notes_on_the_results": {"notes": ["The crystal is so anisotropic that its polycrystal's shear modulus, and what follows from that, is only a rough guide."]}, "run_times": {"this_property": ["r²SCAN relaxation in a fixed cell for the elastic constants, 4 runs (9 atoms, 5×5×5 k-mesh, 5 steps): 15 to 27 s each on 16 vCPUs (Intel Xeon), summing to 84 s.", "r²SCAN relaxation in a fixed cell for the elastic constants (9 atoms, 5×5×5 k-mesh, 2 steps): 26 s on 4 vCPUs (Intel Xeon).", "Together these used 24 vCPU-minutes."]}}